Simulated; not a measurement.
{"formula": "Sm2Ta2O7Cl2", "space_group": "C2/m", "property": "phonon spectrum", "method": {"name": "harmonic phonons by finite displacements in r²SCAN", "program": "Our DFT code for the forces and phonopy 4.13 for the interpolation, with our own scripts for the force constants and sums", "known_error": "In our tests of r²SCAN on insulators without moments, the highest optical frequency at Γ, without any longitudinal shift, was typically 1.3% from the measured one (91 crystals) and the entropy at 298 K 1.2% (62), with nine in ten within about 6 and 4%, but one soft polar mode was 30% too low."}, "notes": ["The force constants are from frozen waves at 6 distinct wavevectors, on a superlattice that is at least 7 Å across.", "The LO–TO splitting is from Born charges and ε∞ found by perturbation theory in our DFT code with r²SCAN.", "The optical frequencies at Γ are without the shift of the longitudinal modes.", "The sums over the modes are given whether or not the crystal survives to each temperature, and leave out anharmonicity and thermal expansion.", "The sums also lack the part of the 4f electrons that are held in the core.", "An instability between the calculated wavevectors could be missed, as could a weak one to a uniform strain.", "The Debye temperature is that of a Debye spectrum with the same mean frequency, and can lie far from the usual one, which rests on the sound waves.", "The dispersion's lines are in the reciprocal axes of the conventional cell, and run from Γ up to the wave that doubles the primitive cell. A point with * is interpolated, which is least sure for the lowest branches, and can make a real mode imaginary. At ζ = 0 the longitudinal modes have their shift for that direction. On a superlattice under 10 Å across, a low mode with * can be off by half or more, as one was in our test of HfVGe. Here the interpolation may well make the lowest modes too soft.", "Wavevectors q are in the reciprocal axes of the conventional cell.", "Our tests of these vibrations against measurement had no crystal with a partly filled 4f shell in the core.", "The values leave out spin–orbit coupling.", "The remaining notes are on the crystal's structure and ground state.", "Sm is calculated as trivalent, with its 4f electrons held in the core, so their moment and levels are left out. Its PAW file is pslibrary's, regenerated with an added f projector that was set by agreement with VASP.", "Sm's empty 4f level may really lie below the conduction band, and narrow the gap.", "The gap in r²SCAN is usually too narrow, unless a real 4f level lies inside it.", "The ground state's values with spin–orbit coupling are our DFT code's without it, plus the changes that VASP finds in r²SCAN, since our DFT code can't add it with our PAW files that hold 4f electrons in the core."], "caution": "Some of these results are doubtful; see the notes after them.", "values": {"has_imaginary_modes": false, "highest_frequency_cm-1": 938, "optical_frequencies_at_gamma_cm-1": [68, 98, 100, 113, 115, 128, 162, 165, 183, 183, 200, 206, 207, 220, 226, 227, 240, 252, 286, 290, 308, 323, 340, 341, 363, 378, 383, 415, 471, 498, 577, 594, 640, 643, 694, 863], "highest_longitudinal_frequency_at_gamma_cm-1": 916, "frequencies_at_zone_boundary_cm-1": {"q = (0, 0, 1/2)": [44, 48, 67, 84, 102, 103, 106, 108, 152, 160, 166, 168, 175, 196, 199, 220, 231, 231, 243, 256, 258, 269, 290, 305, 317, 342, 348, 366, 376, 386, 457, 477, 534, 580, 592, 634, 667, 754, 904], "q = (1, 0, 0)": [56, 59, 59, 66, 95, 96, 101, 114, 134, 169, 172, 172, 186, 189, 197, 218, 223, 229, 242, 248, 262, 268, 290, 318, 330, 333, 343, 382, 385, 386, 409, 470, 574, 596, 637, 642, 680, 693, 873], "q = (1, 0, 1/2)": [59, 60, 62, 76, 96, 102, 107, 126, 142, 158, 170, 177, 188, 195, 199, 214, 222, 223, 252, 256, 261, 270, 299, 301, 313, 336, 352, 382, 383, 408, 426, 457, 559, 577, 594, 630, 682, 760, 902], "q = (1/2, 1/2, 0)": [69, 104, 108, 111, 121, 121, 142, 161, 166, 172, 174, 189, 199, 205, 217, 223, 225, 225, 242, 247, 248, 253, 300, 318, 323, 353, 367, 383, 445, 446, 451, 475, 542, 584, 616, 642, 673, 890, 922], "q = (1/2, 1/2, 1/2)": [98, 98, 102, 109, 120, 128, 151, 155, 174, 179, 180, 180, 186, 205, 210, 212, 220, 229, 233, 247, 262, 284, 303, 309, 329, 333, 383, 385, 435, 444, 452, 472, 541, 577, 624, 640, 681, 884, 938]}, "dispersion_cm-1": {"(ζ, 0, 0)": {"ζ = 0": [0, 0, 0, 68, 99, 100, 113, 115, 128, 163, 165, 183, 194, 200, 207, 214, 220, 227, 235, 240, 262, 286, 290, 308, 323, 341, 348, 363, 378, 404, 418, 471, 577, 594, 640, 643, 670, 694, 874], "ζ = 1/2*": [28, 35, 54, 66, 89, 97, 113, 121, 126, 167, 167, 178, 191, 194, 199, 220, 223, 225, 239, 243, 262, 277, 290, 317, 321, 336, 348, 374, 379, 400, 410, 471, 576, 595, 639, 642, 675, 693, 873], "ζ = 1": [56, 59, 59, 66, 95, 96, 101, 114, 134, 169, 172, 172, 186, 189, 197, 218, 223, 229, 242, 248, 262, 268, 290, 318, 330, 333, 343, 382, 385, 386, 409, 470, 574, 596, 637, 642, 680, 693, 873]}, "(0, ζ, 0)": {"ζ = 0": [0, 0, 0, 68, 98, 106, 113, 115, 128, 162, 176, 183, 183, 200, 206, 207, 226, 227, 240, 252, 274, 290, 308, 323, 338, 340, 363, 378, 383, 415, 439, 471, 498, 577, 640, 643, 694, 763, 863], "ζ = 1/2*": [70, 104, 109, 112, 118, 123, 141, 161, 169, 172, 172, 191, 198, 206, 215, 222, 224, 225, 243, 247, 247, 253, 299, 319, 327, 347, 368, 385, 444, 448, 455, 468, 543, 584, 616, 643, 673, 890, 922], "ζ = 1": [56, 59, 59, 66, 95, 96, 101, 114, 134, 169, 172, 172, 186, 189, 197, 218, 223, 229, 242, 248, 262, 268, 290, 318, 330, 333, 343, 382, 385, 386, 409, 470, 574, 596, 637, 642, 680, 693, 873]}, "(0, 0, ζ)": {"ζ = 0": [0, 0, 0, 68, 100, 100, 113, 115, 128, 162, 165, 183, 184, 200, 207, 220, 220, 227, 240, 252, 273, 286, 290, 308, 323, 340, 341, 363, 378, 393, 471, 475, 522, 577, 594, 640, 694, 707, 916], "ζ = 1/4*": [29, 34, 67, 72, 92, 100, 111, 111, 131, 165, 168, 175, 182, 199, 201, 224, 228, 228, 233, 255, 269, 276, 290, 307, 319, 341, 345, 364, 378, 390, 462, 478, 528, 579, 593, 637, 675, 736, 910], "ζ = 1/2": [44, 48, 67, 84, 102, 103, 106, 108, 152, 160, 166, 168, 175, 196, 199, 220, 231, 231, 243, 256, 258, 269, 290, 305, 317, 342, 348, 366, 376, 386, 457, 477, 534, 580, 592, 634, 667, 754, 904]}}, "density_of_states": {"bin_width_cm-1": 50, "percent_of_modes": [1, 7, 11, 15, 16, 8, 8, 6, 5, 4, 2, 3, 5, 3, 0, 1, 1, 2, 2]}, "mean_frequency_cm-1": 317, "mean_frequency_by_element_cm-1": {"Sm": 134, "Ta": 188, "O": 440, "Cl": 195}, "debye_temperature_of_the_mean_frequency_K": 607, "widest_gap_cm-1": 0, "zero_point_energy_meV_per_atom": 58.9, "vibrational_free_energy_meV_per_atom": {"50 K": 59, "100 K": 57, "200 K": 46, "298 K": 26, "600 K": -70, "1000 K": -255}, "vibrational_entropy_J_per_K_mol_atoms": {"50 K": 1.6, "100 K": 5.9, "200 K": 15.1, "298 K": 22.5, "600 K": 37.9, "1000 K": 50.1}, "isochoric_heat_capacity_J_per_K_mol_atoms": {"50 K": 3.5, "100 K": 9.6, "200 K": 16.8, "298 K": 20.1, "600 K": 23.4, "1000 K": 24.4}, "isochoric_specific_heat_at_298_K_J_per_g_K": 0.309, "mean_on_site_force_constant_N_per_m": {"Sm": 193, "Ta": 520, "O": 220, "Cl": 84}, "rms_displacement_along_one_axis_at_298_K_Å": null, "rms_displacement_along_one_axis_at_0_K_Å": null, "rms_displacement_by_axis_at_298_K_Å": null}, "structure": {"cell": {"a": 15.309, "b": 3.902, "c": 6.87, "beta": 113.84}, "sites": [["Sm", "4i", 0.3071, 0, 0.3369], ["Ta", "4i", 0.0348, 0, 0.2994], ["O", "2a", 0, 0, 0], ["O", "4i", 0.0819, 0, 0.6547], ["O", "4i", 0.1761, 0, 0.4333], ["O", "4i", 0.4532, 0, 0.6592], ["Cl", "4i", 0.3211, 0, 0.9342]], "relaxed_in": "r²SCAN", "starting_structure": "a calculated one from the Materials Project"}, "ground_state": {"method": "r²SCAN", "program": "our DFT code", "energy_above_hull_meV_per_atom": 0, "magnetic_order_without_4f_moments": "none"}, "notes_on_the_results": {"notes": ["No mode is imaginary at the wavevectors that were calculated. Between them the interpolation dips to 15i cm⁻¹ in a few modes, which is probably its own error. Calculated directly at q = (1/8, 1/8, 0), where it gave 3i, the lowest mode is 30 cm⁻¹.", "The zone's boundary is listed only where a wave doubles the cell. The softest mode there has 45% of its kinetic energy on Ta, 42% on Sm and 12% on O, and moves the atoms mostly along a.", "The spectrum has no gap wider than 6 cm⁻¹.", "The displacements are unsettled and may be far off, and the sums at 50 to 200 K are less sure than the rest, since they rest on the longest waves, which the interpolation makes too soft."]}, "run_times": {"this_property": ["Our DFT code, r²SCAN single point, 30 runs (13 atoms): from 17 s to 31 s (both of those: 72 k-points) on 4 vCPUs (AMD EPYC), summing to 13 min.", "Our DFT code, r²SCAN single point, 104 runs: from 11 s (26 atoms, 36 k-points) to 74 s (104 atoms, 12 k-points) on 16 vCPUs (AMD EPYC), summing to 44 min.", "Our DFT code, r²SCAN DFPT permittivity and Born charges with their ground state (13 atoms, 48 k-points, 96-point k-mesh for the field's response in a reduced basis, 720-point k-mesh for the sum of the electric susceptibility): 2.0 min on 16 vCPUs (AMD EPYC).", "phonopy, phonon spectrum and thermal properties from given force constants (13 atoms): 15 s on 4 vCPUs (Intel Xeon).", "phonopy, phonon density of states from given force constants (13 atoms): 7 s on 4 vCPUs (Intel Xeon).", "phonopy, phonon dispersion from given force constants (13 atoms): 1 s on 4 vCPUs (Intel Xeon).", "Together these used 13 vCPU-hours."]}}